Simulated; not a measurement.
{"fragment": "cyclo[CCHCHCHCHCH]", "formula": "C6H5", "covered_by": "Si*, 12 in the cell, or 12.3 a nm²", "face": "CsCl-type RuSi(110)", "about": "Part of a network of reactions for the thermal atomic layer deposition of RuSi on itself. The slab was cut from the crystal at rev-vdW-DF2's lattice (a = 2.931 Å), and is 6.3 Å thick, with its lowest 50% of atoms held and Ru and Si outermost. In rev-vdW-DF2 it had the lowest surface energy of 8 endings of 5 low-index faces that aren't polar, each in its smallest cell, at chemical potentials midway between those of the film's equilibria with its two neighbouring solids. In rev-vdW-DF2's tests of this slab with Cl, CO and an adatom, a finer k-mesh than the energies' moved an energy of adsorption by up to 0.03 eV (1.5%), a wider cell (where the site was the same) by 0.02 eV (1.1%), and more held layers by 0.04 eV (2.2%), where the percentages are of those energies' mean size. The film is taken to be this form of the crystal, though it may grow in another, or be amorphous.", "method": "Plane-wave PAW DFT in our DFT code. rev-vdW-DF2 made the structures and vibrations, from starts that learned potentials proposed, and r²SCAN+rVV10, optB88-vdW and RPBE are single points on those structures. optB88-vdW is close kin to rev-vdW-DF2, so their agreement shows little. RPBE has no dispersion, so it binds large fragments too weakly, to the slab and to each other. A star marks what is adsorbed. Energies are electronic, with no zero-point energy unless they say so. PET-MAD ran with D3 dispersion. The slab is Ru32Si32, with its lowest 32 atoms held, in a cell of 0.97 nm² by 27.5 Å, with a dipole correction. Its k-mesh is 2×2 shifted for structures and 3×3 for energies, which are extrapolated from a Gaussian smearing of 0.2 eV. Each energy had a search for lower electronic states. rev-vdW-DF2's also tested for a magnet, and the other methods have spin only where it found one. In a bond or a structure the slab's atoms are marked (s) and the layer's (l), and z is from the slab's highest atom under the layer alone. Atoms count as bonded within 1.22 times the sum of their covalent radii plus 0.1 Å, and hollows of different stacking aren't told apart. Wavenumbers are with the slab held still, so by the reduced mass the stretch of a bond to one of its atoms is too low, by up to about half where that atom is much the lighter. The layer is held still too, so the stretch of a heavy atom's bond to one of its light atoms can be several times too low. The layer serves as the surface. Its atoms stay near their places in the lowest arrangement found in which all touch the slab, and none of the slab's moves by over about 1.8 Å. Each energy is taken against that layer alone. Whatever the equation names is added to the whole layer. Whether such a layer would form, or last at a process's temperature, isn't tested here.", "the_layer_alone_in_rev-vdW-DF2": {"copies_by_their_bonds": {"Si to 1 Ru and 1 Si": 8, "Si to 2 Ru and 1 Si": 3, "Si to 1 Ru": 1}, "contacts_of_bonding_length_between_copies": {"Si–Si": 17}}, "known_errors": ["Against 9 binding energies of H, O and small molecules on Ru, Rh and Ir, derived from measurements, the mean absolute error was 0.33 eV (29% of the mean size) in rev-vdW-DF2, 0.49 (43%) in r²SCAN+rVV10, 0.33 (29%) in optB88-vdW and 0.29 (25%) in RPBE. In rev-vdW-DF2, all of them were too strong. RPBE's error is mostly that of NH₃ and two alkanes, which it binds too weakly or not at all. In rev-vdW-DF2, 7 differences between them of over 0.2 eV (0.61 on average) were 25% off, and 100% had the right sign. So rev-vdW-DF2 missed our pass mark (0.2 eV and 25%, with differences under 50% off and 85% right in sign). Trends between faces are barely tested. No measured case had a halogen, a precursor or a large ligand, or was on Mo or a compound.", "That check is of clean faces. Among spectators only two values were checked, water's binding among O on Ru and CO's barrier to burning among O on Rh (with 0.44 of a layer, against the measured 0.5), and the mean absolute error was 0.18 eV (20% of the mean size) in rev-vdW-DF2, 0.33 (37%) in r²SCAN+rVV10, 0.18 (21%) in optB88-vdW and 0.27 (30%) in RPBE. These are too few for a pass.", "A lower arrangement may exist. A fragment that is no step's reactant has seldom had such a start.", "Of 161 random states and tops on covered faces, a search twice as long from another seed found one lower by over 0.1 eV for 29 (18%), by 1.12 eV at most, and only a higher one for 25. It found one for 1 of the 2 that had none.", "In 14 random cases with no spin in the narrower cells, VASP's r²SCAN+rVV10 gave the saddles' heights over their two ends within 0.008 eV of this program's on average (1.0% of their mean size), and 0.04 eV at worst."], "search": "The learned potential PET-MAD relaxed 112 starts, and then 96 changes to the lowest. Another learned potential relaxed the lowest again, with more starts. DFT relaxed 5 of the proposed structures.", "reaction": "6 CH4(g) → cyclo[CCHCHCHCHCH]* + 9.5 H2(g)", "its_energy_eV": {"covered": {"rev-vdW-DF2": 6.19, "r²SCAN+rVV10": 6.92, "optB88-vdW": 6.06, "RPBE": 7.71, "range": "1.65 eV, 25% of their mean size (0.86 eV without RPBE)", "signs": "agree"}, "clean": {"rev-vdW-DF2": 6.2, "r²SCAN+rVV10": 7.02, "optB88-vdW": 6.17, "RPBE": 8.15}}, "rise_from_the_clean_face_eV": {"rev-vdW-DF2": -0.02, "r²SCAN+rVV10": -0.1, "optB88-vdW": -0.1, "RPBE": -0.44, "range": "0.42 eV, 255% of their mean size (0.08 eV without RPBE)", "signs": "too near zero to tell"}, "in_rev-vdW-DF2": {"bonded": "C to 1 Si", "bonded_on_the_clean_face": "C to 1 Si; C to 1 Ru (×2)", "bonds_to_the_slab_Å": {"C1–Si(l)": [1.89]}, "own_bonds_Å": {"C1–C2": 1.41, "C2–C4": 1.39, "C4–C6": 1.4, "C6–C8": 1.4, "C1–C10": 1.41, "C8–C10": 1.4}, "bader_charge_e": -0.7, "bader_charges_e": {"C1": -0.71, "C2": -0.03, "C4": -0.02, "C6": -0.02, "C8": -0.02, "C10": -0.03}, "work_function_eV": {"the_layer_alone": 4.5, "with_it": 4.0}, "structure_Å": "C1 0.00 0.00 3.71; C2 0.04 -1.37 4.05; H3 0.63 -2.06 3.44; C4 -0.66 -1.85 5.15; H5 -0.62 -2.92 5.40; C6 -1.42 -0.98 5.94; H7 -1.98 -1.36 6.80; C8 -1.47 0.38 5.62; H9 -2.06 1.06 6.23; C10 -0.76 0.86 4.52; H11 -0.80 1.93 4.29; Si(l) 1.07 0.64 2.29"}, "doubts": ["Some of these results are doubtful; see the notes after them."], "notes_on_the_results": {"doubts": ["cyclo[CCHCHCHCHCH]* moves an atom of the slab or the layer by 0.89 Å, so it doesn't simply lie on the face as that was cut."]}, "run_times": ["a search for a fragment's layers with the learned potential PET-MAD (84 atoms): 1,604 s on 16 vCPUs (AMD EPYC).", "anneals by molecular dynamics, and relaxations with a learned potential, and not DFT (76 atoms): 107 s on one shared H100.", "relaxations with a learned potential, and not DFT, 2 runs (76 to 87 atoms): 1 to 31 s each on one shared H100.", "rev-vdW-DF2 relaxation of a slab in our DFT code, 10 runs (76 to 87 atoms): 33 to 631 s each on 16 vCPUs (AMD EPYC, Intel Xeon).", "rev-vdW-DF2 single point on a slab in our DFT code, with a search for lower electronic states, 4 runs (76 to 87 atoms): 33 to 436 s each on 16 vCPUs (AMD EPYC, Intel Xeon).", "a search for a fragment's poses with the learned potential PET-MAD (87 atoms): 815 s on 16 vCPUs (AMD EPYC).", "r²SCAN+rVV10 single point on a slab in our DFT code, with a search for lower electronic states, 2 runs (76 to 87 atoms): 94 to 203 s each on 16 vCPUs (AMD EPYC, Intel Xeon).", "optB88-vdW single point on a slab in our DFT code, with a search for lower electronic states, 2 runs (76 to 87 atoms): 55 to 60 s each on 16 vCPUs (AMD EPYC, Intel Xeon).", "RPBE single point on a slab in our DFT code, with a search for lower electronic states, 2 runs (76 to 87 atoms): 38 to 47 s each on 16 vCPUs (AMD EPYC).", "rev-vdW-DF2 force constants of an adsorbate by finite differences in our DFT code, 2 runs (87 atoms): 828 to 1,406 s each on 16 vCPUs (Intel Xeon)."]}